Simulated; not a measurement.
{"formula": "Ba6BiB3S12", "space_group": "P2_1/c", "property": "a calculation that gave no result", "of": "the band gap in LAK, TASK, mTASK or HLE17, semilocal stand-ins for a hybrid", "method": {"name": "a meta-GGA made for gaps, starting from the crystal as relaxed in r²SCAN+rVV10", "program": "VASP 6.6.1", "settings": {"functional": "HLE17"}, "in_general": "Each meta-GGA is self-consistent on the ground state's structure and magnetic order, without spin–orbit coupling. Against measured gaps, our mean signed errors for s–p semiconductors and for insulators over 4.5 eV were: TASK +0.1 and −0.5 eV, mTASK +0.4 and +0.5, LAK −0.2 and −2.4, HLE17 −0.3 and −1.7, and r²SCAN −0.6 and −2.5. All were low for oxides with empty d shells, and TASK averaged −0.7 in oxides and fluorides. VASP gives the levels, and our own scripts find the band edges. Any check in GPAW calls Libxc through a wrapper of our own for LAK and HLE17, and makes some of its PAW files afresh."}, "notes": ["Its times may leave out other runs that it had begun."], "structure": {"cell": {"a": 12.902, "b": 21.126, "c": 8.367, "beta": 101.57}, "sites": [["Ba", "4e", 0.0115, 0.158, 0.3689], ["Ba", "4e", 0.109, 0.6324, 0.6601], ["Ba", "4e", 0.2638, 0.0822, 0.0638], ["Ba", "4e", 0.2694, 0.0125, 0.5518], ["Ba", "4e", 0.3678, 0.638, 0.4065], ["Ba", "4e", 0.4849, 0.6665, 0.9723], ["Bi", "4e", 0.2604, 0.2451, 0.7392], ["B", "4e", 0.0573, 0.0061, 0.7694], ["B", "4e", 0.2365, 0.7203, 0.0293], ["B", "4e", 0.4711, 0.5316, 0.7339], ["S", "4e", 0.0783, 0.0185, 0.2401], ["S", "4e", 0.0931, 0.0853, 0.7101], ["S", "4e", 0.1104, 0.205, 0.0253], ["S", "4e", 0.1335, 0.7379, 0.3938], ["S", "4e", 0.1653, 0.5477, 0.3485], ["S", "4e", 0.2296, 0.6346, 0.0339], ["S", "4e", 0.2631, 0.1533, 0.4225], ["S", "4e", 0.3365, 0.5571, 0.732], ["S", "4e", 0.3462, 0.7401, 0.6617], ["S", "4e", 0.4093, 0.2061, 0.1149], ["S", "4e", 0.4342, 0.0886, 0.8154], ["S", "4e", 0.4943, 0.5493, 0.206]], "relaxed_in": "r²SCAN+rVV10", "starting_structure": "a measured one from the Crystallography Open Database"}, "notes_on_the_results": {"notes": ["It was stopped before it finished."]}, "run_times": {"this_calculation": ["VASP, HLE17 ground state and band-edge search, unfinished (88 atoms, 6 k-points): 8.0 h on 60 vCPUs (AMD EPYC)."]}}